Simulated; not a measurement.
{"formula": "Li2MgMn3O8", "space_group": "P4_332", "property": "refractive index and optical absorption", "method": {"name": "r²SCAN+U by independent particles, moved to HSE06's gap, without excitons, local fields, phonons or spin–orbit coupling", "program": "dft", "known_error": "We have no test on magnets, and in our tests on 54 other crystals with direct gaps over 1.2 eV, it missed the refractive index measured below the gap by 3% on average."}, "notes": ["In a magnet one shift for all transitions is crude, and those within an ion's own shell, which colour many such crystals, are missing.", "The onsets share the error of HSE06's gap. In our tests on 44 magnetic insulators of 3d metals, HSE06 missed the measured gap, mostly an edge of absorption, by 0.7 eV on average, and was usually too wide.", "Coordinates of k are in the reciprocal axes of the conventional cell.", "The remaining notes are on the crystal's structure and ground state.", "In our tests on oxides, the gap in r²SCAN with a U missed measured ones by 0.5 eV on average, and was about as often too wide as too narrow.", "r²SCAN+U can choose the wrong magnetic order, or give one to a crystal that really has none."], "values": {"refractive_index_at_long_wavelengths": 2.19, "electronic_permittivity": 4.8, "refractive_index_at_589_nm": 2.28, "abbe_number": 18, "onset_of_direct_absorption_at_1_per_μm_eV": 4.13, "onset_above_band_gap_eV": 0.32, "onset_of_direct_absorption_at_10_per_μm_eV": 4.38, "direct_absorption_at_589_nm_per_μm": 0, "efficiency_of_an_ideal_solar_cell_0.5_μm_thick_by_direct_absorption_percent": 0.0}, "structure": {"cell": {"a": 8.181}, "sites": [["Li", "8c", 0.5032, 0.5032, 0.5032], ["Mg", "4a", 0.125, 0.125, 0.125], ["Mn", "12d", 0.125, 0.6198, 0.6302], ["O", "8c", 0.366, 0.366, 0.366], ["O", "24e", 0.0988, 0.8741, 0.1073]], "relaxed_in": "r²SCAN+U (U = 1.7 eV on Mn)", "starting_structure": "a calculated one from the Materials Project"}, "ground_state": {"method": "r²SCAN+U", "program": "dft", "energy_above_hull_meV_per_atom": 0, "magnetic_order": "ferromagnetic"}, "notes_on_the_results": {"notes": ["Every transition is moved up by 1.31 eV, which makes the least direct gap 3.95 eV, as in HSE06. The band gap in HSE06 is 3.81 eV, and without phonons nothing is absorbed between the two.", "The transition across r²SCAN+U's least direct gap, at a point near k = (0.07, 0, 0), is weak: its Kane energy 2|p|²/m is 0.10 eV, as a mean over polarisations. That is summed over the 3 transitions within about 0.03 eV of the lowest. The first transition at that point whose mean Kane energy is 1 eV or more lies 0.50 eV higher.", "Up to 11 eV, the mean ε₂, smoothed by 0.1 eV, has peaks of 9.1 at 5.9 eV, 6.9 at 7.2 eV and 2.4 at 10.0 eV."]}, "run_times": {"this_property": ["HSE06 single point with band energies (56 atoms, 3×3×3 k-mesh, bands at 4 k-points, spin-polarised): 2.0 min on 32 vCPUs (AMD EPYC).", "r²SCAN+U single point with independent-particle optics (56 atoms, 128 k-points, 430 bands, k·p interpolation between the k-points, spin-polarised): 3.4 min on 16 vCPUs (AMD EPYC).", "r²SCAN+U single point with independent-particle optics (56 atoms, 128 k-points, 1 k-point for the optics, 138 empty bands, spin-polarised): 3.2 min on 16 vCPUs (AMD EPYC).", "Together these used 2.8 vCPU-hours."]}}